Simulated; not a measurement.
{"property": "how strain changes a hop's barrier", "host": "quartz-type GeO2", "formula": "GeO2", "defect": "an interstitial Ag", "symbol": "Ag_i", "method": "Plane-wave PAW DFT, in a supercell of 126 sites with one k-point away from Γ, Gaussian smearing of 0.01 eV and no symmetry, at 0 K and without vibrations, dispersion or spin–orbit coupling. The starts are the lowest form and the highest saddle of the lowest path for long-range travel that a search with elastic bands had found in r²SCAN, without strain and with an older build. r²SCAN relaxed the atoms to 0.005 eV/Å without strain, and to 0.01 at each strain of the series. The saddle, to twice those forces, came from a minimum-mode search that tested its curvature and order once but not its ends, and was mostly followed by relaxations across that mode and our own Newton steps along it. HSE06 and PBEsol each moved the atoms again, without strain. Each method has its own lattice and elastic constants, and its cutoff's middle is 570 eV in r²SCAN, 510 eV in HSE06 and 510 eV in PBEsol. Each relaxed cell was searched for lower electronic states. A strained one starts from the unstrained structure and magnetic order, so another form may come lower under strain. Dipoles come from the stress less the perfect supercell's, averaged over the defect's own symmetry. Charged formation energies have Kumagai and Oba's correction, with r²SCAN's static permittivity and its slope in the strain. Their dipoles take the band edge's own slope, in place of the program's estimated offset. A barrier is a plain difference of energies.", "known_error": "This kind missed its check against measurements. The main methods missed five measured migration volumes, all small, by 93% of their mean size on average. Only one was in a host with a gap, germanium, where r²SCAN has the right sign but over twice the size. No saddle's anisotropy was checked. A migration volume can depend on the supercell's size, mostly in oxides and Ge. In r²SCAN a larger supercell changed 13 of 77 migration volumes by over 10% and 0.5 Å³, with a median of 19% among those. Ten of them were among the 32 in oxides, and two among the five in Ge.", "definitions": "Strain and stress are positive in tension. The conventional cell's a lies along x and its b in the plane of x and y, and tensors are listed as xx, yy, zz, yz, xz and xy. The elastic dipole is minus the formation energy's slope in the strain, with the atoms' chemical potentials fixed. The relaxation volume is that energy's slope in the pressure, where 1 Å³ is 6.24 meV/GPa. It's the crystal's change of volume at a fixed number of sites. An atom's listed neighbours are only its nearest, and may leave out bonds that are over about a tenth longer. A charged defect's values depend on where its electrons go, and have the Fermi level tied to the valence band's top unless they name the conduction band. Where a strain splits either edge, dipoles and slopes take its mean. The barrier is the saddle's energy over the lowest form's, which needn't lie beside it, and leaves out the defect's formation. The migration dipole is the saddle's less the mean over the lowest form's orientations, and a positive migration volume means that pressure raises the barrier. Under biaxial strain the crystal is a film on the named plane with a free face, and under uniaxial stress a bar along the named direction with free sides, both by linear elasticity. Slopes are for the printed orientation under each equivalent plane or direction. The series takes at each sign the one that lowers the energy most, as if the defect could turn, and does so for the form and the saddle separately, so it gives the easiest copy of this hop, which needn't be enough for long-range travel. The barrier's slopes hold only while a strain splits the lowest form's orientations by less than kT.", "notes": ["This charge needn't be the stable one at a given Fermi level.", "Without strain, one such path runs only along one line, or any equivalent one, and the search found none as low that spreads further."], "host_crystal": {"space_group": "P3_121", "a_b_c_Å": {"r²SCAN": [4.987, 4.987, 5.675], "HSE06": [5.066, 5.066, 5.698], "PBEsol": [4.989, 4.989, 5.691]}, "volume_per_atom_Å3": {"r²SCAN": 13.58, "HSE06": 14.07, "PBEsol": 13.63}, "bulk_modulus_GPa": {"r²SCAN": 40, "HSE06": 37, "PBEsol": 36}, "elastic_constants_in_r²SCAN_GPa": {"C11": 62, "C12": 24, "C13": 25, "C33": 111, "C44": 34, "C66": 19}, "band_gap_eV": {"r²SCAN": 4.22, "HSE06": 5.51, "PBEsol": 3.38}, "gap_under_pressure_meV_per_GPa": {"r²SCAN": 41.7, "HSE06": 56.0, "PBEsol": 31.1}}, "lowest_form": {"charge": 1, "net_spin_μB": 0, "structure_in_r²SCAN": {"point_group_within_0.1_Å": "2", "in_words": "One Ag lies between the sites, with 2 O at 2.19 Å, 1 O at 2.61 Å and 2 Ge at 2.85 Å. The host's other largest moves are O by 0.39 Å and O by 0.38 Å.", "nearest_atoms_Å": ["Ag 0.00 0.00 0.00", "O 2.05 0.63 0.43", "O -1.58 -1.47 -0.38", "O -1.46 1.66 -1.38", "Ge -2.49 -0.91 1.05", "Ge 2.04 1.72 -0.99"]}, "Bader_charges_and_volumes_in_r²SCAN": "Ag +0.66 e and 17.3 Å³; the perfect host's Ge +2.56 e and 7.6 Å³; the perfect host's O -1.28 e and 16.6 Å³", "elastic_dipole_eV": {"r²SCAN": [6.4, 3.0, 4.2, -0.5, -0.9, 2.9], "HSE06": [5.2, 2.4, 3.3, -0.9, -1.4, 2.3], "PBEsol": [5.4, 2.6, 4.0, -0.5, -0.9, 2.4]}, "relaxation_volume_Å3": {"r²SCAN": 18.5, "HSE06": 16.0, "PBEsol": 17.6}, "relaxation_volume_with_the_Fermi_level_at_the_conduction_band_Å3": {"r²SCAN": 25.2, "HSE06": 25.0, "PBEsol": 22.6}}, "saddle": {"charge": 1, "net_spin_μB": 0, "structure_in_r²SCAN": {"point_group_within_0.1_Å": "2", "in_words": "One Ag lies between the sites, with 4 O at 2.27 to 2.33 Å and 2 Ge at 2.86 to 2.87 Å. The host's other largest moves are Ge by 0.42 Å, O by 0.37 Å, O by 0.37 Å and Ge by 0.32 Å.", "nearest_atoms_Å": ["Ag 0.00 0.00 0.00", "O -2.03 0.89 -0.48", "O 0.26 2.20 0.48", "O 0.48 -1.82 1.36", "O 1.33 -1.34 -1.36", "Ge -1.43 2.48 0.00", "Ge 1.43 -2.49 0.00"]}, "Bader_charges_and_volumes_in_r²SCAN": "Ag +0.66 e and 18.6 Å³", "elastic_dipole_eV": {"r²SCAN": [4.0, 7.7, 4.0, -0.8, -1.5, -3.2], "HSE06": [3.5, 6.7, 3.2, -0.6, -1.1, -2.7], "PBEsol": [3.4, 6.6, 3.7, -0.7, -1.2, -2.8]}, "relaxation_volume_Å3": {"r²SCAN": 22.2, "HSE06": 20.5, "PBEsol": 21.1}, "relaxation_volume_with_the_Fermi_level_at_the_conduction_band_Å3": {"r²SCAN": 28.9, "HSE06": 29.5, "PBEsol": 26.1}}, "hop": {"largest_moves_between_its_ends": "Ag by (1.4, 0.8, 1.9) Å", "barrier_eV": {"r²SCAN": 0.15, "HSE06": 0.08, "PBEsol": 0.17}, "migration_dipole_eV": {"r²SCAN": [-0.7, 3.0, -0.1, -0.8, -1.5, -3.2], "HSE06": [-0.3, 2.9, -0.1, -0.6, -1.1, -2.7], "PBEsol": [-0.6, 2.6, -0.3, -0.7, -1.2, -2.8]}, "migration_volume_Å3": {"r²SCAN": 3.6, "HSE06": 4.5, "PBEsol": 3.5}, "slopes_of_the_barrier": {"meV_per_%_of_biaxial_strain": {"(0 0 1)": {"r²SCAN": -23, "HSE06": -27, "PBEsol": -21}}, "meV_per_%_of_strain_under_uniaxial_stress": {"[1 0 0], [1 1 0]": {"r²SCAN": 17, "HSE06": 10, "PBEsol": 14}, "[0 1 0]": {"r²SCAN": -57, "HSE06": -51, "PBEsol": -50}}}, "classical_rates_with_an_assumed_prefactor_of_1e13_per_s": {"at_400_°C": "A method's barrier is under 3 kT, so such a rate doesn't apply."}}, "agreement_of_the_methods": "Each of the defect's volumes and slopes has 3 methods. Of the 8 that aren't close to zero, they agree on every sign, and their range is a median 13% of the largest size.", "series_in_r²SCAN": {"hydrostatic_pressure": {"volume_change_%": [-1.5, 0.0, 1.5], "pressure_GPa": [0.62, 0.0, -0.58], "lowest_form": {"mean_distance_from_Ag_to_its_2_nearest_O_Å": [2.179, 2.186, 2.193]}, "saddle": {"mean_distance_from_Ag_to_its_4_nearest_O_Å": [2.291, 2.296, 2.3]}, "barrier_eV": [0.161, 0.147, 0.133]}, "biaxial_strain_on_(0 0 1)": {"strain_%": [-2.0, -1.0, 0.0, 1.0, 2.0], "stress_GPa": [-1.6, -0.77, 0.0, 0.72, 1.4], "volume_change_per_unit_strain": 1.54, "lowest_form": {"mean_distance_from_Ag_to_its_2_nearest_O_Å": [2.167, 2.177, 2.186, 2.194, 2.194]}, "saddle": {"mean_distance_from_Ag_to_its_4_nearest_O_Å": [2.283, 2.29, 2.296, 2.302, 2.308]}, "barrier_eV": [0.19, 0.169, 0.147, 0.123, 0.099]}, "uniaxial_stress_along_[1 0 0]_unless_another_is_named": {"strain_%": [-1.0, 0.0, 1.0], "stress_GPa": [-0.51, 0.0, 0.51], "volume_change_per_unit_strain": 0.52, "lowest_form": {"direction": ["[0 1 0]", null, "[1 0 0]"], "mean_distance_from_Ag_to_its_2_nearest_O_Å": [2.187, 2.186, 2.189]}, "saddle": {"direction": ["[1 0 0]", null, "[0 1 0]"], "mean_distance_from_Ag_to_its_4_nearest_O_Å": [2.298, 2.296, 2.303]}, "barrier_eV": [0.177, 0.147, 0.113]}}, "run_times": ["r²SCAN relaxation and search for lower states of the perfect supercell, in the DFT code (126 atoms): 163 s on 8 vCPUs (AMD EPYC).", "r²SCAN relaxation and search for lower states, in the DFT code (127 atoms): 273 s on 8 vCPUs (AMD EPYC 9755).", "r²SCAN relaxations and searches for lower states under strain of the perfect supercell, in the DFT code, 4 runs (126 atoms): 282 to 510 s each on 8 vCPUs (AMD EPYC).", "r²SCAN relaxations and searches for lower states under strain, in the DFT code (127 atoms): 1,725 s on 8 vCPUs (AMD EPYC 9755).", "r²SCAN saddle search and search for lower states, in the DFT code (127 atoms): 1,054 s on 8 vCPUs (AMD EPYC 9755).", "r²SCAN saddle searches and searches for lower states under strain, in the DFT code (127 atoms): 1,468 s on 8 vCPUs (AMD EPYC 9755).", "HSE06 relaxation and search for lower states of the perfect supercell, in the DFT code (126 atoms): 28 s on one H200.", "HSE06 relaxation and search for lower states, in the DFT code (127 atoms): 25 s on one H100.", "HSE06 saddle search and search for lower states, in the DFT code (127 atoms): 26 s on one H100.", "PBEsol relaxation and search for lower states of the perfect supercell, in the DFT code (126 atoms): 83 s on 8 vCPUs (AMD EPYC).", "PBEsol relaxation and search for lower states, in the DFT code (127 atoms): 100 s on 8 vCPUs (AMD EPYC 9755).", "PBEsol saddle search and search for lower states, in the DFT code (127 atoms): 100 s on 8 vCPUs (AMD EPYC 9755)."]}